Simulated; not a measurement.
{"formula": "SnS2", "space_group": "P-3m1", "property": "Bader charges", "method": {"name": "r²SCAN+rVV10, with Bader's analysis of the density", "program": "our DFT code", "known_error": "In our tests on over 100 crystals, our DFT code's and VASP's mean charges of an element differed by 0.01 e in the median, and by about 0.3 e at most, in perchlorates, where our DFT code's match a calculation with all the electrons."}, "notes": ["A Bader charge is not an oxidation state: in a salt it's usually smaller, and in an alloy it also counts how the atoms share the space.", "Our own script averages the atoms' charges, and gives any maximum of the density on a bond between two like atoms of a non-metal or metalloid to those atoms.", "The values leave out spin–orbit coupling.", "The remaining notes are on the crystal's structure and ground state.", "The gap in r²SCAN+rVV10 is typically 20 to 30% too narrow, by our tests."], "structure": {"cell": {"a": 3.661, "c": 5.965}, "sites": [["Sn", "1a", 0, 0, 0], ["S", "2d", "1/3", "2/3", 0.2455]], "relaxed_in": "r²SCAN+rVV10", "starting_structure": "a calculated one from the Materials Project"}, "values": {"mean_charges_e": {"Sn": 1.69, "S": -0.84}, "mean_basin_volumes_Å3": {"Sn": 14.4, "S": 27.4}}, "ground_state": {"method": "r²SCAN+rVV10", "program": "our DFT code", "energy_above_hull_meV_per_atom": 0, "magnetic_order": "none"}, "run_times": {"this_property": ["Our DFT code, r²SCAN+rVV10 single point with Bader charges (3 atoms, 700 k-points): 4 s on 4 vCPUs (AMD EPYC)."]}}